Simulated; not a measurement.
{"formula": "Y6Sc2Zn", "space_group": "P4_2/mnm", "property": "plasma frequency and Fermi velocity", "method": {"name": "r²SCAN", "program": "The DFT code and BoltzTraP2 26.3.1", "known_error": "In our tests on 28 metals, its plasma frequencies missed the measured ones by 13% in the median and were mostly too high, most of all in the magnets Fe and FeSn, at 1.7 and 2.6 times the measured."}, "notes": ["BoltzTraP2 interpolated the bands from 504 irreducible k-points. The sums over the Fermi surface are at 300 K, without spin–orbit coupling. The plasma frequency is Drude's, unscreened. All electrons are taken to have one mean free path λ, which isn't calculated. Correlations that make electrons heavier are left out.", "These are the figures of the magnetic order that is given, and can change much with that order.", "The remaining notes are on the crystal's structure and ground state.", "r²SCAN can give a metal moments that are too large, or that the real one lacks, and can choose the wrong order."], "values": {"plasma_frequency_eV": 1.57, "rms_fermi_velocity_1e5_m_per_s": 1.55, "resistivity_times_mean_free_path_1e-16_ohm_m2": 32.7, "lowest_plasma_frequency_eV": 1.18, "highest_plasma_frequency_eV": 2.14, "resistivity_times_mean_free_path_along_best_axis_1e-16_ohm_m2": 18.9, "resistivity_times_mean_free_path_along_worst_axis_1e-16_ohm_m2": 51.2}, "structure": {"cell": {"a": 9.98, "c": 5.291}, "sites": [["Y", "4f", 0.3799, 0.3799, 0], ["Y", "8i", 0.0396, 0.3097, 0], ["Sc", "4g", 0.2852, 0.7148, 0], ["Zn", "2a", 0, 0, 0]], "relaxed_in": "r²SCAN", "starting_structure": "a calculated one from the Alexandria database"}, "ground_state": {"method": "r²SCAN", "program": "dft", "energy_above_hull_meV_per_atom": 100, "magnetic_order": "antiferromagnetic"}, "notes_on_the_results": {"notes": ["The plasma frequency is 1.18 eV in the ab plane and 2.14 along c, with a root mean square of 1.57. On their own k-mesh, these sums have 1.15 states per eV and atom at the Fermi level.", "The resistivity times λ is 51.2 × 10⁻¹⁶ Ω m² in the ab plane and 18.9 along c, with a harmonic mean of 32.7."]}, "run_times": {"this_property": ["r²SCAN single point with band energies, 7 runs (18 atoms, 180 k-points, spin-polarised): from 77 s (bands at 81 k-points) to 3.4 min (bands at 504 k-points) on 16 vCPUs, summing to 15 min.", "BoltzTraP2, band interpolation and Boltzmann transport, 4 runs (18 atoms, 28 bands): from 4 s (39 irreducible k-points) to 7 s (504 irreducible k-points) on 4 vCPUs (AMD EPYC), summing to 22 s.", "Together these used 4.1 vCPU-hours."]}}